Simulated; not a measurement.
{"formula": "In2SBr", "space_group": "C2/m", "property": "spin–orbit splittings at the band edges", "method": {"name": "r²SCAN with spin–orbit coupling", "program": "dft", "known_error": "In our tests on 11 semiconductors with no atom heavier than tellurium, r²SCAN's split-off energies were typically 5% under the measured ones (in Carrier and Wei, arXiv:cond-mat/0403409), while its gaps are usually too narrow, and its spin splittings have had only one test against measurement (Sakano et al., arXiv:1205.3005)."}, "notes": ["The bands, and so the gap, were made self-consistent with spin–orbit coupling, with no atom moved.", "The crystal has an inversion, which with time reversal keeps every level twofold, so no band's spins are split.", "Coordinates of k are in the reciprocal axes of the conventional cell.", "The remaining notes are on the crystal's structure and ground state.", "The gap in r²SCAN+rVV10 is typically 20 to 30% too narrow, by our tests."], "structure": {"cell": {"a": 11.149, "b": 3.972, "c": 10.651, "beta": 94.34}, "sites": [["In", "4i", 0.109, 0, 0.4454], ["In", "4i", 0.3386, 0, 0.9069], ["S", "4i", 0.2816, 0, 0.6381], ["Br", "4i", 0.0173, 0, 0.82]], "relaxed_in": "r²SCAN+rVV10", "starting_structure": "a calculated one from the Alexandria database"}, "values": {"r²SCAN_gap_without_the_coupling_eV": 1.44, "r²SCAN_gap_with_the_coupling_eV": 1.43, "valence_top_at": "near k = (0.48, 0.1, 0)", "conduction_bottom_at": "near k = (0.6, 0, 0.25)", "valence_spin_splitting_meV": 0, "valence_spin_splitting_coefficient_α_eV_Å": 0, "conduction_spin_splitting_meV": 0, "conduction_spin_splitting_coefficient_α_eV_Å": 0}, "ground_state": {"method": "r²SCAN+rVV10", "program": "dft", "energy_above_hull_meV_per_atom": 47, "magnetic_order": "none"}, "notes_on_the_results": {"notes": ["Without the coupling, neither edge is a threefold level that lies clear of the other bands, so no split-off energy is given."]}, "run_times": {"this_property": ["r²SCAN single point, 2 runs (8 atoms): 9 s (40 k-points) and 19 s (180 k-points) on 4 vCPUs (Intel Xeon).", "r²SCAN single point with band energies, 4 runs (8 atoms, 40 k-points): from 10 s (bands at 10 k-points) to 24 s (bands at 100 k-points) on 4 vCPUs (Intel Xeon), summing to 67 s.", "r²SCAN+SOC single point with band energies (8 atoms, 40 k-points, with a search for the band edges over many further k-points): 6 s on 16 vCPUs (AMD EPYC).", "Together these used 7.9 vCPU-minutes."]}}